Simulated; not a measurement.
{"formula": "Fe5(PO4)4", "space_group": "P-1", "property": "refractive index and optical absorption", "method": {"name": "r²SCAN+U by independent particles, moved to HSE06's gap, without excitons, local fields, phonons or spin–orbit coupling", "program": "dft", "known_error": "We have no test on magnets, and in our tests on 54 other crystals with direct gaps over 1.2 eV, it missed the refractive index measured below the gap by 3% on average."}, "notes": ["In a magnet one shift for all transitions is crude, and those within an ion's own shell, which colour many such crystals, are missing.", "The onsets share the error of HSE06's gap. In our tests on 44 magnetic insulators of 3d metals, HSE06 missed the measured gap, mostly an edge of absorption, by 0.7 eV on average, and was usually too wide.", "The remaining notes are on the crystal's structure and ground state.", "In our tests on oxides, the gap in r²SCAN with a U missed measured ones by 0.5 eV on average, and was about as often too wide as too narrow.", "r²SCAN+U can choose the wrong magnetic order, or give one to a crystal that really has none."], "structure": {"cell": {"a": 5.126, "b": 7.943, "c": 8.26, "alpha": 111.87, "beta": 91.4, "gamma": 101.01}, "sites": [["Fe", "1a", 0, 0, 0], ["Fe", "2i", 0.1069, 0.2432, 0.7712], ["Fe", "2i", 0.3506, 0.5827, 0.3339], ["P", "2i", 0.1444, 0.2029, 0.4316], ["P", "2i", 0.3615, 0.6949, 0.9791], ["O", "2i", 0.0634, 0.0194, 0.2705], ["O", "2i", 0.0877, 0.751, 0.4564], ["O", "2i", 0.2147, 0.6626, 0.1329], ["O", "2i", 0.2349, 0.8208, 0.9198], ["O", "2i", 0.2759, 0.3556, 0.3752], ["O", "2i", 0.3328, 0.502, 0.8288], ["O", "2i", 0.3363, 0.2243, 0.9588], ["O", "2i", 0.34, 0.1806, 0.5675]], "relaxed_in": "r²SCAN+U (U = 2.5 eV on Fe)", "starting_structure": "a calculated one from the Materials Project"}, "values": {"refractive_index_at_long_wavelengths": 1.81, "electronic_permittivity": 3.29, "refractive_index_at_589_nm": 1.75, "refractive_index_at_589_nm_by_polarisation": {"at 37° from c": 1.61, "at 14° from a": 1.8, "at 55° from c": 1.82}, "birefringence_at_long_wavelengths": 0.098, "birefringence_at_589_nm": 0.201, "abbe_number": null, "onset_of_direct_absorption_at_1_per_μm_eV": 1.64, "onset_above_band_gap_eV": 0.01, "onset_of_direct_absorption_at_10_per_μm_eV": 1.78, "direct_absorption_at_589_nm_per_μm": 0, "efficiency_of_an_ideal_solar_cell_0.5_μm_thick_by_direct_absorption_percent": 15.2}, "ground_state": {"method": "r²SCAN+U", "program": "dft", "energy_above_hull_meV_per_atom": 20, "magnetic_order": "antiferromagnetic"}, "notes_on_the_results": {"notes": ["Every transition is moved up by 0.52 eV, which makes the least direct gap 1.64 eV, as in HSE06. That is also its band gap, to within 0.02 eV.", "The transition across r²SCAN+U's least direct gap is forbidden or nearly so: its Kane energy 2|p|²/m is under 0.01 eV. No transition at that point up to 3.0 eV higher has a mean Kane energy of 1 eV.", "Some polarisation reaches 1 per μm at 1.64 eV, and at 1.78 eV all of them do, a spread of 0.13 eV. The first polarisation lies at 47° from c and the last at 50° from b, 73° apart.", "Up to 9 eV, the mean ε₂, smoothed, has peaks of 1.1 at 1.8 eV, 1.4 at 4.3 eV and 1.2 at 6.7 eV.", "The mean index rises by 0.3502 from 656 to 486 nm, for an Abbe number of 2.1, which doesn't count, since the crystal absorbs at or near those wavelengths.", "Sunlight (AM1.5G) offers 24.5 mA/cm² above the band gap of 1.64 eV, of which a film 500 nm thick on a mirror, with no reflection at its front, absorbs 12.5. With only the radiative loss of a perfect absorber with that gap, a film's efficiency would be 15.2%."]}, "run_times": {"this_property": ["HSE06 single point with band energies (50 atoms, 18 k-points, bands at 7 k-points, spin-polarised): 4.2 min on 32 vCPUs (AMD EPYC).", "r²SCAN+U single point with independent-particle optics, 2 runs (50 atoms, 72 k-points, spin-polarised): 6.3 min (1 k-point for the optics, 112 empty bands) and 62 min (187 empty bands) on 16 vCPUs (AMD EPYC).", "Together these used 20 vCPU-hours."]}}